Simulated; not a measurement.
{"formula": "MnRuIr2", "space_group": "P4/mmm", "property": "Mössbauer parameters", "of": {"nucleus": "99Ru"}, "method": {"name": "r²SCAN", "program": "dft", "known_error": "In our tests its isomer shifts missed 11 measured ones by 0.06 mm/s on average, of a range of 1.9."}, "notes": ["The parameters are for atoms at rest. Velocities are for the γ ray of 89.4 keV. The coupling is eQVzz, for the excited level's tabulated quadrupole moment Q of +231 mb (Stone, IAEA, INDC(NDS)-0833, 2021).", "The hyperfine field rests on the calculated magnetic order, leaves out its orbital and dipolar parts, which can be as large, and isn't given as a value. In our tests on two oxides, with parallel spins, it was 0.9 and 2.9 times the measured one.", "The isomer shift is against Ru metal, from the density at the nucleus by a straight line that is fitted to the measured shifts of 11 sites. Four of those are complex ions, which we calculated in salts of our own choice. We haven't compared this nucleus's calculated couplings with measured ones.", "Spin–orbit coupling is left out, which can move the gradients at and beside Ir. In our tests it moved some heavy elements' by next to nothing, and Bi's in Bi₂Se₃ by over half.", "The gradients are those of the magnetic state, whose order, uneven filling of the orbitals or slight distortion can give a site a gradient or an asymmetry that the structure's symmetry forbids.", "The remaining notes are on the crystal's structure and ground state.", "r²SCAN can give a metal moments that are too large, or that the real one lacks, and can choose the wrong order."], "caution": "Some of these results are doubtful; see the notes after them.", "structure": {"cell": {"a": 3.822, "c": 3.766}, "sites": [["Mn", "1a", 0, 0, 0], ["Ru", "1c", 0.5, 0.5, 0], ["Ir", "2e", 0, 0.5, 0.5]], "relaxed_in": "r²SCAN", "starting_structure": "a calculated one from the Alexandria database"}, "values": {"sites": {"Ru": {"isomer_shift_mm_per_s": -0.11, "quadrupole_coupling_mm_per_s": -0.04, "contact_hyperfine_field_T": null}}}, "ground_state": {"method": "r²SCAN", "program": "dft", "energy_above_hull_meV_per_atom": 93, "magnetic_order": "antiferromagnetic", "kind_of_order_is_decided_in_this_method": false}, "notes_on_the_results": {"notes": ["At Ru, a coarser mesh of k-points changes the quadrupole coupling by 0.03 mm/s.", "So its gradient, in 10²¹ V/m², isn't given as a value: Vzz = −0.51 along c and η = 0.", "At Ru the calculation gives a contact hyperfine field of size 5.5 T.", "By Löwdin's projections, Ru's d orbitals hold 7.27 electrons, and dxy + dx²−y² − (dxz + dyz)/2 − dz² is +0.13, with z along the axis of Vzz. These counts move charge from anions to cations, so they compare only between sites with like neighbours, and to about 0.03 electron. A positive imbalance makes Vzz more positive, but uneven p orbitals, which aren't counted, often outweigh it.", "The remaining notes are on the crystal's structure and ground state.", "The magnetic order is undecided, since the lowest states are too close to rank with confidence.", "In its magnetic order, a distortion shifts atoms by up to 0.01 Å, which is averaged out in the structure that is given."]}, "run_times": {"this_property": ["r²SCAN single point with electric field gradients, 2 runs (16 atoms, spin-polarised): 48 s (392 k-points) and 51 s (864 k-points) on 16 vCPUs (Intel Xeon).", "r²SCAN single point (16 atoms, 972 k-points, spin-polarised): 94 s on 16 vCPUs (Intel Xeon).", "Together these used 51 vCPU-minutes."]}}